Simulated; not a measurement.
{"material": "amorphous B₀.₆Sc₀.₄O₁.₅ on GaN", "family": "amorphous insulators on GaN and silicon carbide", "design": {"channel": "GaN", "host": "B", "guest": "Sc", "share": 0.4, "nitrogen": 0}, "what": "one cell of amorphous B₀.₆Sc₀.₄O₁.₅", "formula": "Sc19B29O72", "method": "Quenched from the melt with the learned potential PET-MAD, which also gave the vibrations, and relaxed with its cell in r²SCAN (our DFT code). The gap with vibrations is from one snapshot, so its difference from the gap at rest is noisy. A gap is at Γ. It passes over one filled level for every 20 anions, and up to as many empty ones that are spread over fewer than ten atoms. The optical permittivity is from r²SCAN in VASP.", "check_against_measurements": {"summary": "Barriers for holes were compared with 18 photoemission values from three groups, mostly of simple oxides on GaN. A change of insulator within one group's values was 0.63 eV off, against 1.03 eV for predicting no change, but among the metal oxides alone it was hardly better than predicting no change. Barriers for electrons failed the same check (1.6 eV off, no better than no change), and oxynitrides, the interface's own dipole and the other properties are unchecked.", "properties": {"barrier for holes": {"bar": "missed, with an error in a change of 0.63 eV, where 0.5 was allowed and predicting no change gives 1.03", "least_change_taken_as_resolved": "0.65 eV"}}, "failed": {"barrier for electrons": "an error in a change of 1.63 eV, against a bar of 0.50 and 1.60 for predicting no change"}}, "known_limit": "Against 12 measured cases on GaN and SiC, ten of this method's conduction edges were within about 0.8 eV, as often high as low. MgO's was about 3 eV too low, and that of an oxide of Al and Ti 1.5 eV too high. So a change in the barrier for electrons between insulators was no better than predicting none.", "caveats": ["By our own rule, a cell is partly crystallised if its cations' strongest Bragg peak is over half a perfect crystal's. Glassy ones have 0.15 to 0.4 of it, and some lie between.", "The hybrid's gaps of these glasses can miss those of real films by about 2 eV either way. Silica's is 9.9 eV against a measured 8.9 (Afanas'ev and Stesmans, 2000), and MgO's barriers on GaN are 2.3 eV for holes and 0.1 for electrons, against a measured 1.2 and 2.8 (Supardan and colleagues, 2019)."], "quench_ps": 14.7, "partly_crystallised": false, "density_g_cm3": 2.476, "optical_permittivity_zz": 2.797, "gap_ev": {"r2scan": 4.669, "hse06": 6.014, "dielectric_dependent_pbe0": 7.95, "dielectric_dependent_pbe0_with_vibrations": 8.005}, "cations": {"B": {"anions_around": 2.897, "median_bond_angstrom": 1.372}, "Sc": {"anions_around": 6.105, "median_bond_angstrom": 2.127}}, "largest_force_left_ev_angstrom": 0.034, "structure_from_learned_potential": {"lattice_angstrom": [[11.66, 0.0, 0.0], [0.0, 11.66, 0.0], [0.0, 0.0, 11.66]], "sites_fractional": [["O", 0.8851, 0.4835, 0.0128], ["O", 0.8822, 0.6929, 0.4024], ["O", 0.6356, 0.0102, 0.9698], ["O", 0.7486, 0.1824, 0.8411], ["B", 0.0136, 0.7436, 0.1185], ["O", 0.2819, 0.7075, 0.2896], ["B", 0.2989, 0.6253, 0.6164], ["O", 0.0001, 0.6328, 0.0857], ["B", 0.7717, 0.3269, 0.2181], ["O", 0.4808, 0.8568, 0.2514], ["O", 0.2589, 0.7037, 0.5539], ["O", 0.2633, 0.9463, 0.1803], ["Sc", 0.3648, 0.4212, 0.7966], ["O", 0.8733, 0.0014, 0.4679], ["B", 0.4456, 0.5521, 0.006], ["O", 0.6952, 0.3203, 0.6639], ["B", 0.1397, 0.4165, 0.9075], ["B", 0.5972, 0.429, 0.9484], ["B", 0.4936, 0.9602, 0.6968], ["B", 0.6295, 0.9569, 0.547], ["Sc", 0.7049, 0.1938, 0.0108], ["O", 0.4482, 0.2802, 0.3324], ["Sc", 0.435, 0.3083, 0.5147], ["B", 0.8822, 0.6977, 0.5231], ["O", 0.2795, 0.7776, 0.8189], ["B", 0.4715, 0.7582, 0.9752], ["Sc", 0.3196, 0.108, 0.2191], ["O", 0.3472, 0.2623, 0.9523], ["B", 0.7522, 0.659, 0.1254], ["O", 0.5938, 0.5515, 0.6004], ["O", 0.6636, 0.022, 0.4524], ["B", 0.254, 0.2796, 0.0227], ["O", 0.6936, 0.8748, 0.5911], ["O", 0.8471, 0.3948, 0.2856], ["O", 0.4226, 0.1088, 0.0736], ["O", 0.9896, 0.8338, 0.0368], ["Sc", 0.7403, 0.4964, 0.6653], ["B", 0.1025, 0.4691, 0.3129], ["O", 0.5392, 0.025, 0.7879], ["O", 0.7094, 0.3908, 0.9749], ["O", 0.186, 0.5424, 0.3478], ["O", 0.0093, 0.4478, 0.3884], ["Sc", 0.0257, 0.0889, 0.3953], ["B", 0.952, 0.1029, 0.9803], ["O", 0.9492, 0.9911, 0.262], ["O", 0.8207, 0.2528, 0.1413], ["O", 0.6961, 0.8924, 0.8256], ["O", 0.7989, 0.5022, 0.8259], ["O", 0.6575, 0.3412, 0.2421], ["O", 0.7469, 0.7136, 0.0314], ["O", 0.3621, 0.5181, 0.9395], ["B", 0.3912, 0.8007, 0.7995], ["Sc", 0.9485, 0.8526, 0.3824], ["O", 0.0905, 0.7695, 0.8672], ["O", 0.9034, 0.8493, 0.8572], ["O", 0.4705, 0.0488, 0.2991], ["O", 0.9875, 0.2502, 0.3268], ["O", 0.0894, 0.157, 0.5454], ["O", 0.9496, 0.1455, 0.8721], ["Sc", 0.0912, 0.9611, 0.1663], ["Sc", 0.806, 0.0619, 0.1953], ["B", 0.4417, 0.9349, 0.3292], ["Sc", 0.5576, 0.9751, 0.1319], ["O", 0.7655, 0.4023, 0.5014], ["Sc", 0.7897, 0.5407, 0.3874], ["O", 0.7243, 0.9168, 0.1558], ["B", 0.2026, 0.7684, 0.9085], ["O", 0.3416, 0.549, 0.6781], ["O", 0.0742, 0.5093, 0.94], ["O", 0.5244, 0.9923, 0.5891], ["O", 0.146, 0.1116, 0.2669], ["O", 0.5425, 0.2183, 0.9483], ["O", 0.4572, 0.4693, 0.4682], ["O", 0.4646, 0.8611, 0.0268], ["Sc", 0.5039, 0.4409, 0.2916], ["O", 0.4785, 0.7473, 0.8586], ["B", 0.2805, 0.5877, 0.2908], ["B", 0.8024, 0.4611, 0.9316], ["B", 0.5575, 0.5307, 0.4939], ["Sc", 0.3423, 0.7959, 0.1475], ["O", 0.0992, 0.4132, 0.2119], ["O", 0.4399, 0.2918, 0.6883], ["O", 0.1011, 0.9159, 0.4171], ["B", 0.9963, 0.8151, 0.9147], ["Sc", 0.0824, 0.2499, 0.1683], ["O", 0.1964, 0.4058, 0.8102], ["B", 0.6219, 0.9749, 0.859], ["O", 0.3681, 0.9153, 0.4157], ["B", 0.1748, 0.2218, 0.5345], ["O", 0.044, 0.1032, 0.054], ["O", 0.6162, 0.5539, 0.3925], ["O", 0.7576, 0.6052, 0.2178], ["B", 0.7764, 0.0536, 0.43], ["Sc", 0.5815, 0.25, 0.7729], ["O", 0.924, 0.7951, 0.5703], ["B", 0.6927, 0.3225, 0.5457], ["O", 0.3662, 0.5264, 0.2434], ["O", 0.8521, 0.0584, 0.7143], ["Sc", 0.5953, 0.1839, 0.325], ["O", 0.0397, 0.7867, 0.2223], ["O", 0.2554, 0.245, 0.1331], ["Sc", 0.7763, 0.8853, 0.9882], ["O", 0.1509, 0.3285, 0.9922], ["B", 0.9881, 0.5415, 0.0112], ["O", 0.7781, 0.1408, 0.3522], ["O", 0.6416, 0.1254, 0.1641], ["O", 0.6092, 0.262, 0.4889], ["B", 0.4385, 0.1917, 0.9946], ["O", 0.5528, 0.4148, 0.8423], ["B", 0.9497, 0.3592, 0.3345], ["B", 0.8481, 0.1291, 0.8044], ["O", 0.2617, 0.2816, 0.5152], ["O", 0.4158, 0.8761, 0.7128], ["O", 0.5407, 0.4838, 0.0369], ["Sc", 0.8295, 0.8938, 0.6914], ["O", 0.8355, 0.6035, 0.5713], ["O", 0.4565, 0.6655, 0.0485], ["O", 0.2284, 0.7689, 0.0199], ["O", 0.849, 0.0563, 0.0212], ["Sc", 0.2381, 0.8148, 0.4228]]}, "structure_after_r2scan": {"lattice_angstrom": [[11.74, 0.201, 0.01], [0.201, 11.349, -0.07], [0.01, -0.07, 11.681]], "sites_fractional": [["O", 0.8787, 0.4821, 0.0063], ["O", 0.8689, 0.6941, 0.3957], ["O", 0.6449, 0.0057, 0.9733], ["O", 0.7541, 0.1834, 0.8461], ["B", 0.0128, 0.7356, 0.1147], ["O", 0.2901, 0.7013, 0.2799], ["B", 0.2927, 0.6299, 0.6073], ["O", 0.005, 0.6227, 0.0778], ["B", 0.7678, 0.3281, 0.2213], ["O", 0.4994, 0.8385, 0.2455], ["O", 0.2635, 0.7093, 0.5381], ["O", 0.2799, 0.9353, 0.2376], ["Sc", 0.3583, 0.4177, 0.7894], ["O", 0.8806, 0.9948, 0.4645], ["B", 0.4277, 0.5449, 0.0021], ["O", 0.692, 0.3142, 0.6611], ["B", 0.1375, 0.4002, 0.8995], ["B", 0.589, 0.4292, 0.9471], ["B", 0.505, 0.9832, 0.6954], ["B", 0.6319, 0.9749, 0.5481], ["Sc", 0.7087, 0.1926, 0.0156], ["O", 0.4391, 0.2562, 0.3298], ["Sc", 0.432, 0.2892, 0.5194], ["B", 0.8645, 0.7004, 0.5158], ["O", 0.2909, 0.8637, 0.8441], ["B", 0.4635, 0.7586, 0.9664], ["Sc", 0.3375, 0.1227, 0.2392], ["O", 0.3503, 0.2474, 0.9535], ["B", 0.7273, 0.656, 0.1239], ["O", 0.5695, 0.5403, 0.6039], ["O", 0.6721, 0.0283, 0.45], ["B", 0.2584, 0.2715, 0.0231], ["O", 0.6877, 0.887, 0.5974], ["O", 0.8396, 0.3994, 0.2888], ["O", 0.4336, 0.1054, 0.0866], ["O", 0.9796, 0.8257, 0.0347], ["Sc", 0.7233, 0.5001, 0.665], ["B", 0.0967, 0.4732, 0.3055], ["O", 0.5549, 0.037, 0.791], ["O", 0.7024, 0.3958, 0.9752], ["O", 0.1807, 0.5455, 0.339], ["O", 0.0071, 0.4525, 0.3823], ["Sc", 0.0312, 0.0894, 0.3929], ["B", 0.9581, 0.0974, 0.9831], ["O", 0.9652, 0.9859, 0.2609], ["O", 0.8192, 0.2545, 0.1421], ["O", 0.6993, 0.8826, 0.8262], ["O", 0.7865, 0.5046, 0.8231], ["O", 0.6535, 0.3394, 0.2461], ["O", 0.727, 0.7037, 0.026], ["O", 0.3448, 0.506, 0.9395], ["B", 0.3954, 0.8377, 0.8015], ["Sc", 0.964, 0.8436, 0.3811], ["O", 0.1059, 0.8151, 0.8702], ["O", 0.905, 0.8284, 0.8514], ["O", 0.4903, 0.0331, 0.3017], ["O", 0.987, 0.2519, 0.3188], ["O", 0.0747, 0.1692, 0.5474], ["O", 0.9549, 0.1424, 0.8757], ["Sc", 0.1147, 0.9533, 0.17], ["Sc", 0.8207, 0.0544, 0.1934], ["B", 0.4677, 0.9163, 0.3324], ["Sc", 0.5714, 0.9664, 0.1342], ["O", 0.7579, 0.4057, 0.5028], ["Sc", 0.7646, 0.5472, 0.387], ["O", 0.7406, 0.9058, 0.1562], ["B", 0.207, 0.8422, 0.9222], ["O", 0.3229, 0.5537, 0.6786], ["O", 0.0639, 0.4933, 0.9253], ["O", 0.5325, 0.0297, 0.5914], ["O", 0.1564, 0.1145, 0.2697], ["O", 0.5466, 0.2182, 0.9575], ["O", 0.4393, 0.4551, 0.4693], ["O", 0.4713, 0.8607, 0.0242], ["Sc", 0.4944, 0.4281, 0.2956], ["O", 0.4655, 0.7517, 0.8492], ["B", 0.2774, 0.5803, 0.2824], ["B", 0.7931, 0.4632, 0.9285], ["B", 0.5345, 0.5219, 0.497], ["Sc", 0.3555, 0.801, 0.152], ["O", 0.0919, 0.4179, 0.2029], ["O", 0.4431, 0.283, 0.6896], ["O", 0.1109, 0.9166, 0.4184], ["B", 0.9995, 0.8192, 0.9138], ["Sc", 0.0885, 0.2483, 0.1665], ["O", 0.1958, 0.3849, 0.8028], ["B", 0.6313, 0.9734, 0.8618], ["O", 0.4125, 0.8913, 0.4287], ["B", 0.1665, 0.222, 0.5429], ["O", 0.0485, 0.0969, 0.058], ["O", 0.5911, 0.5496, 0.3965], ["O", 0.7279, 0.6058, 0.2182], ["B", 0.7862, 0.0526, 0.4276], ["Sc", 0.5861, 0.2453, 0.7765], ["O", 0.9226, 0.7869, 0.5675], ["B", 0.6883, 0.3225, 0.5439], ["O", 0.3587, 0.5079, 0.2351], ["O", 0.8574, 0.0516, 0.7199], ["Sc", 0.6041, 0.1714, 0.3271], ["O", 0.0473, 0.7763, 0.2172], ["O", 0.262, 0.2457, 0.1359], ["Sc", 0.784, 0.8715, 0.9871], ["O", 0.1538, 0.3175, 0.9893], ["B", 0.9837, 0.5318, 0.0022], ["O", 0.7885, 0.1408, 0.35], ["O", 0.6526, 0.1178, 0.1673], ["O", 0.6065, 0.2659, 0.4828], ["B", 0.445, 0.1859, 0.0026], ["O", 0.5479, 0.4156, 0.84], ["B", 0.9463, 0.3638, 0.3307], ["B", 0.8539, 0.1265, 0.8093], ["O", 0.2607, 0.2667, 0.5243], ["O", 0.4302, 0.8979, 0.707], ["O", 0.5263, 0.481, 0.035], ["Sc", 0.8295, 0.886, 0.6919], ["O", 0.7978, 0.6191, 0.5638], ["O", 0.4327, 0.6653, 0.0352], ["O", 0.2184, 0.8528, 0.0374], ["O", 0.8561, 0.0496, 0.0199], ["Sc", 0.2615, 0.8285, 0.4061]]}, "run_times": ["r²SCAN and HSE06 on the channel's crystal in our DFT code (4 atoms): 11 s on 16 vCPUs (Intel Xeon).", "melt, quench and vibrations of the glass with PET-MAD, 6 runs (120 atoms): 2,357 to 3,299 s each on 4 vCPUs (AMD EPYC).", "r²SCAN relaxation of the glass in our DFT code, 6 runs (120 atoms): 150 to 556 s each on 16 vCPUs (AMD EPYC).", "levels of the glass in our DFT code, once with HSE06 and twice with dielectric-dependent PBE0, 6 runs (120 atoms): 279 to 596 s each on 16 vCPUs (AMD EPYC, Intel Xeon).", "melt and quench of the insulator on the channel with PET-MAD, 10 runs (302 atoms): 1,391 to 3,081 s each on 16 vCPUs (AMD EPYC, Intel Xeon).", "r²SCAN relaxation of the stack in our DFT code, 10 runs (392 atoms): 294 to 1,045 s each on 16 vCPUs (AMD EPYC, Intel Xeon)."]}